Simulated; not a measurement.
{"formula": "As2Se2S", "space_group": "C2/m", "property": "point defect", "of": {"defect": "Se vacancy", "site": ["Se", "4i", 0.4758, 0, 0.7204]}, "method": {"name": "HSE06 supercell at one k-point, with the atoms held where r²SCAN+rVV10 left them after a search in PBEsol, and corrected for its size", "program": "VASP 6.6.1, with our DFT code for the band gap and the permittivities, and pydefect 0.10.1 for the correction", "known_error": "Seven anion vacancies' levels were 0.5 eV from measured ones on average."}, "notes": ["Charges from +2 to −2 were calculated, in a supercell of 50 atoms whose images lie 9.5 Å apart. There, at one mean-value k-point, away from Γ, VASP relaxed 15 defect structures with PBEsol, and then, with r²SCAN+rVV10, the best at each charge that the defect held. A relaxation stops, often at its first step in the second functional, once it is predicted to gain under 4 meV more in the first or 8 meV in the second, and that gain is counted. One that runs out of steps may have up to 50 meV left. The size correction (after Kumagai and Oba) uses a static permittivity of 11 to 180 by axis. Of two sites it is on the one that is lowest at a charge of +2, by 0.41 eV in PBEsol. Its other charges were started only there, and on another site its levels may differ.", "Only the nearest neighbours are listed, so longer bonds may be left out."], "caution": "The crystal's structure or ground state is in some doubt; see the notes after the results.", "structure": {"cell": {"a": 13.73, "b": 3.672, "c": 9.455, "beta": 95.85}, "sites": [["As", "4i", 0.1076, 0, 0.4223], ["As", "4i", 0.2938, 0, 0.8689], ["Se", "4i", 0.2672, 0, 0.3302], ["Se", "4i", 0.4758, 0, 0.7204], ["S", "4i", 0.1431, 0, 0.9568]], "relaxed_in": "r²SCAN+rVV10", "starting_structure": "a calculated one, made by putting other elements into a structure from the Materials Project or the Crystallography Open Database and relaxing it with the learned potential PET-OMat"}, "values": {"host_band_gap_eV": 1.11, "stable_charges": [2, -2], "transition_levels": [{"charges": "+2/-2", "above_valence_band_eV": 0.68, "below_conduction_band_eV": 0.43}]}, "ground_state": {"method": "r²SCAN+rVV10", "program": "our DFT code", "energy_above_hull_meV_per_atom": 36, "magnetic_order": "none"}, "notes_on_the_results": {"notes": ["VASP then ran HSE06 on five of the defect's structures and on the perfect cell, with the atoms held. Those are the states that were stable in r²SCAN or might become so, and the hybrid hasn't tested any other charge. The valence-band top is the perfect cell's highest level, moved by r²SCAN's step from its k-point to the true top, and the gap of 1.1 eV is HSE06's by our DFT code.", "As the Fermi level rises through the gap, the defect's charge goes from +2 to −2. (+2/−2) lies 0.68 eV above the valence-band top and 0.43 eV below the conduction-band bottom. It takes more than one electron at once (negative U), and there the charge +1 lies 0.13 eV higher, 0 lies 0.21 eV higher and −1 lies 0.14 eV higher.", "Counting from the valence-band top, the study from r²SCAN+rVV10's energies, in the same gap, has (+2/−2) at 0.55 eV.", "At a charge of +2, its 3 nearest As (at first 2.49 to 2.99 Å away) move by up to 0.7 Å outwards and 0.2 Å inwards. At a charge of −2, one As atom nearby moves 1.5 Å towards the site, and then has 1 Se at 2.42 Å and 2 As at 2.50 to 2.54 Å.", "The remaining notes are on the crystal's structure and ground state.", "Another structure of this formula, one from our own calculations in space group P1, whose strongest bonds, judged by their lengths, form layers, lies 34 meV per atom below the crystal.", "At its size, the gap in r²SCAN+rVV10 is typically 20 to 40% too narrow, by our tests, and can be under half the real one."]}, "run_times": {"this_property": ["Our DFT code, r²SCAN single point, 2 runs (10 atoms): 9 s (40 k-points) and 16 s (160 k-points) on 4 vCPUs (AMD EPYC).", "Our DFT code, r²SCAN single point with band energies (10 atoms, 108 k-points, bands at 159 k-points): 14 s on 16 vCPUs (AMD EPYC).", "Our DFT code, r²SCAN single point with band energies, 4 runs (10 atoms): from 14 s (108 k-points, bands at 20 k-points) to 19 s (96 k-points, bands at 4 k-points) on 4 vCPUs (AMD EPYC), summing to 66 s.", "Our DFT code, HSE06 single point with band energies (10 atoms, 81 k-points, bands at 10 k-points): 3.9 min on 16 vCPUs (AMD EPYC).", "Our DFT code, r²SCAN DFPT Γ-point phonons, permittivity and Born charges with their ground state (10 atoms, 108 k-points, 525-point k-mesh for the density and further k-points of its own for the field's response): 4.3 min on 16 vCPUs (AMD EPYC).", "Our DFT code, r²SCAN DFPT Γ-point phonons with their ground state (10 atoms, 432 k-points): 2.0 min on 16 vCPUs (AMD EPYC).", "pydefect, finite-size charge corrections, 19 runs: 2 to 3 s each on 4 vCPUs, summing to 46 s.", "Its runs, timed or not, include those on the perfect crystal, and the semilocal search for the defect's structures."]}}